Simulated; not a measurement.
{"formula": "Mn2Pt5Al", "space_group": "Pbam", "property": "altermagnetism and spin splitting", "method": {"name": "r²SCAN", "program": "dft", "known_error": "Its classing of a given order agreed with a second analysis for all 137 antiferromagnets in our tests, so it is as sure as the calculated order and structure."}, "notes": ["The values leave out spin–orbit coupling.", "The remaining notes are on the crystal's structure and ground state.", "r²SCAN can give a metal moments that are too large, or that the real one lacks, and can choose the wrong order."], "values": {"is_altermagnet": false, "largest_spin_moment_within_a_sphere_μB": 4.07, "best_other_order_less_best_altermagnet_meV_per_magnetic_atom": -19}, "structure": {"cell": {"a": 5.458, "b": 10.793, "c": 4.015}, "sites": [["Mn", "4g", 0.1971, 0.1374, 0], ["Pt", "2b", 0, 0, 0.5], ["Pt", "4g", 0.2029, 0.3915, 0], ["Pt", "4h", 0.0515, 0.7405, 0.5], ["Al", "2d", 0, 0.5, 0.5]], "relaxed_in": "r²SCAN", "starting_structure": "a calculated one from the Alexandria database"}, "ground_state": {"method": "r²SCAN", "program": "dft", "energy_above_hull_meV_per_atom": 0, "magnetic_order": "antiferromagnetic"}, "notes_on_the_results": {"notes": ["In the calculated order, spins are parallel out to 3.66 Å, and opposed in all of the Mn–Mn pairs at 4.02 Å and in none at 4.44 Å. The real crystal's pattern can be another.", "It isn't an altermagnet, since a translation takes one spin's atoms to the other's, which makes the two spins' bands the same at every k-point. Of the orders that were searched, the best altermagnet lies 19 meV per Mn higher. That compares the best order of each sort on the structure and k-points of the search's rougher runs, and so leaves out what each gains by relaxing."]}}